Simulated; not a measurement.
{"formula": "HgCd3Te4", "space_group": "P-43m", "property": "point defect", "of": {"defect": "Cd on Hg's site"}, "method": {"name": "r²SCAN+rVV10 supercell at one k-point, searched from several starting structures in PBEsol, corrected for its size, and set against HSE06's band edges", "program": "VASP 6.6.1, with our DFT code for the band edges and the permittivity, and pydefect 0.10.1 for the correction", "known_error": "This sort of defect wasn't checked systematically, but donors' levels deeper than 0.1 eV were 0.4 eV from measured ones on average, and anion vacancies' 0.6 eV; formation energies were 0.5 eV off for Schottky and Frenkel pairs, nearly all in halides, and a like calculation of neutral oxygen vacancies was 0.8 eV off."}, "notes": ["Charges from +2 to −2 were calculated, in a supercell of 48 atoms whose images lie 11.3 Å apart. There, at one mean-value k-point, away from Γ, VASP relaxed 14 defect structures with PBEsol, and then, with r²SCAN+rVV10, the best at each charge that the defect held. A relaxation stops, often at its first step in the second functional, once it is predicted to gain under 4 meV more in the first or 8 meV in the second, and that gain is counted. One that runs out of steps may have up to 50 meV left. The size correction (after Kumagai and Oba) uses a static permittivity of 13.2.", "An electron that might trap itself beside it wasn't sought. Only the nearest neighbours are listed, so longer bonds may be left out.", "The remaining notes are on the crystal's structure and ground state.", "The ground state's two gaps alone don't show whether spin–orbit coupling has inverted the bands.", "Without spin–orbit coupling, a narrow gap in r²SCAN+rVV10 of a compound of Sb, Te, Hg or Tl can be too wide as well as too narrow.", "With spin–orbit coupling a gap in r²SCAN+rVV10 is usually too narrow, unless the bands are inverted, so it needn't be nearer the real one than the gap without."], "caution": "Some of these results are doubtful; see the notes after them.", "structure": {"cell": {"a": 6.519}, "sites": [["Hg", "1a", 0, 0, 0], ["Cd", "3c", 0, 0.5, 0.5], ["Te", "4e", 0.2506, 0.2506, 0.2506]], "relaxed_in": "r²SCAN+rVV10", "starting_structure": "an ordered model of a disordered alloy, made by putting other elements into a structure from the Materials Project or the Crystallography Open Database and relaxing it with the learned potential PET-OMat"}, "values": {"host_band_gap_eV": 1.12, "stable_charges": [0], "transition_levels": [], "formation_energy_with_fermi_level_at_valence_band_top_eV": {"0": -0.01}, "formation_energy_with_fermi_level_in_mid_gap_eV": -0.01, "growth_for_these_energies": {"favours_the_defect": "most", "chemical_potentials_from_elements_at_0_K_eV": {"Cd": -1.03, "Hg": -0.32}, "in_equilibrium_with": ["solid CdTe from the Materials Project"]}}, "ground_state": {"method": "r²SCAN+rVV10", "program": "our DFT code", "energy_above_hull_meV_per_atom": 4, "magnetic_order": "none"}, "notes_on_the_results": {"notes": ["Aligned by the mean electrostatic potential, HSE06's valence-band top lies 0.21 eV below r²SCAN+rVV10's, and its conduction-band bottom 0.21 eV above r²SCAN+rVV10's, whose gap is 0.70 eV with the supercell's settings. These values leave out spin–orbit coupling, which narrows the ground state's gap by 0.26 eV. Unless it is said below, a deep level stays put while those edges move, so its depth changes by that edge's shift.", "The defect is neutral at every Fermi level, with no level in the gap.", "At a charge of 0, it has 4 Te at 2.82 Å, where Hg had 4 Te at 2.83 Å.", "These energies put the crystal 4 meV per atom above its competing phases of other formulas, which is within the functional's error, so it is taken as level with them, which narrows the chemical potentials' range or fixes them.", "With the Fermi level at the valence-band top, the formation energy is 1.38 eV at a charge of +2. By these runs that charge is never stable, and in a larger cell the defect may not keep it.", "When neutral it costs about nothing, so it mixes freely with the host.", "Another form of this crystal is 1 meV per atom lower, so this one may be unstable to a distortion that this supercell can't hold."]}, "run_times": {"this_property": ["Our DFT code, r²SCAN single point, 2 runs (8 atoms): 6 s (32 k-points) and 10 s (128 k-points) on 4 vCPUs (AMD EPYC).", "Our DFT code, r²SCAN single point with band energies, 3 runs (8 atoms, 5×5×5 k-mesh): from 9 s (bands at 2 k-points) to 16 s (bands at 36 k-points) on 4 vCPUs (AMD EPYC), summing to 35 s.", "Our DFT code, HSE06 single point (8 atoms, 54 k-points): 28 s on 16 vCPUs (AMD EPYC).", "Our DFT code, r²SCAN DFPT Γ-point phonons, permittivity and Born charges with their ground state (8 atoms, 128 k-points, 128-point k-mesh for the density and further k-points of its own for the field's response): 70 s on 16 vCPUs (AMD EPYC).", "pydefect, finite-size charge corrections, 13 runs: 2 to 3 s each on 4 vCPUs (AMD EPYC), summing to 34 s.", "Its runs, timed or not, include those on the perfect crystal, and any on an element, but not those behind its hull of competing phases."]}}